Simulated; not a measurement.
{"formula": "Ag2SiTeS4", "space_group": "P1", "property": "surface energy and band edges", "of": {"face": "(0 0 1)", "terminations": ["Te, with S at 0.86 Å beneath it as cut", "Ag, with S at 0.22 Å and S at 0.80 Å beneath it as cut"]}, "method": {"name": "r²SCAN+rVV10 on a slab", "program": "dft"}, "notes": ["The cut breaks 2.9 Ag–S (2.71 Å), 2.9 Ag–Te (3.23 Å) and 2.9 Te–S (2.82 Å) bonds per nm², besides 2.9 Ag–S (3.21 Å) contacts, for the two new faces together.", "The slab's two sides differ, so its energy and stress are their means, and any pair of numbers is in the order of the terminations.", "The slab is bare and stoichiometric. A learned potential (PET-OMat) chose its cut.", "The values leave out spin–orbit coupling.", "The remaining notes are on the crystal's structure and ground state.", "r²SCAN+rVV10 puts Cu's and Ag's filled d levels too high, so such a compound's gap is typically 0.6 to 1.1 eV too narrow, and can close."], "caution": "Some of these results are doubtful; see the notes after them.", "values": {"mean_surface_energy_J_per_m2": null, "ionisation_energy_eV": null, "electron_affinity_eV": null}, "structure": {"cell": {"a": 5.889, "b": 6.099, "c": 6.339, "alpha": 107.43, "beta": 114.64, "gamma": 106.56}, "sites": [["Ag", "1a", 0, 0, 0], ["Ag", "1a", -0.0415, 0.314, 0.5721], ["Si", "1a", 0.3673, 0.8743, 0.6655], ["Te", "1a", 0.6121, 0.4493, 0.2135], ["S", "1a", 0.0026, -0.1126, 0.3839], ["S", "1a", 0.3082, 0.8227, 0.9568], ["S", "1a", 0.4356, 0.5498, 0.5313], ["S", "1a", 0.7343, 0.2305, 0.8412]], "relaxed_in": "r²SCAN+rVV10", "starting_structure": "a calculated one from the Alexandria database", "slab": {"atoms": 32, "thickness_A": 20.2, "surface_cell": {"a": 5.89, "b": 6.1, "gamma": 73.4}}}, "ground_state": {"method": "r²SCAN+rVV10", "program": "dft", "energy_above_hull_meV_per_atom": 59, "magnetic_order": "none"}, "notes_on_the_results": {"notes": ["As cut, the slab has an electric field inside, from a polar cut or from charge that passes between its sides, and it wasn't relaxed. Another termination of this face needn't have one. Such a field tilts a slab's levels, and makes its energy depend on its thickness. So its figures are unreliable, and none is given as a value.", "The remaining notes are on the crystal's structure and ground state.", "The crystal's relaxation moved far from the starting structure."], "on_the_method": {"known_error": "None applies, since it gives no value."}}, "run_times": {"this_property": ["The learned potential PET-OMat, first guess at the structure, which DFT may not use (8 atoms): 9 s on 4 vCPUs (AMD EPYC).", "The learned potential PET-OMat, screening and relaxations of candidate slabs, 5 runs (at most 128 atoms): from 56 s (1 face) to 3.7 min (13 faces) on 16 vCPUs, summing to 8.2 min.", "r²SCAN+rVV10 single point, 23 runs: from 10 s (16 atoms, 40 k-points) to 7.4 min (64 atoms, 45 k-points, cell with vacuum) on 16 vCPUs, summing to 34 min.", "r²SCAN+rVV10 single point, 5 runs (8 atoms): from 14 s (80 k-points) to 31 s (108 k-points) on 4 vCPUs (Intel Xeon), summing to 2.0 min.", "r²SCAN+rVV10 relaxation in a fixed cell (48 atoms, 6 k-points, cell with vacuum, 14 steps): 2.1 min on 16 vCPUs (Intel Xeon).", "r²SCAN+rVV10 single point with band energies, 2 runs (8 atoms, bands at 1 k-point): 13 s (4×4×4 k-mesh) and 16 s (100 k-points) on 4 vCPUs (Intel Xeon).", "HSE06 single point with band energies (8 atoms, 100 k-points, bands at 7 k-points): 22 s on 16 vCPUs (AMD EPYC).", "Together these used 12 vCPU-hours.", "These runs were for 9 cuts of its faces together."]}}